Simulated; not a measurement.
{"formula": "CoPd3", "space_group": "P4/mmm", "property": "optical response and colour of a metal", "method": {"name": "r²SCAN", "program": "dft", "known_error": "In our tests on 21 metals, its reflectance near 633 nm missed the measured one by 4 percentage points in the median, but by 19 to 28 in copper, TiN and AuAl₂, and in an earlier test by 38 in VN."}, "notes": ["The spectrum is that of independent particles, without local fields or spin–orbit coupling. The free electrons' damping isn't calculated, but taken as 0.1 eV. The transitions between bands are smeared by 0.1 eV, and their lifetimes, which would smooth peaks and dips, are left out.", "A reflectance is a flat surface's at normal incidence, and the colour is that of its mirror reflection in daylight. They and ε are means over polarisations. The film is free-standing and has that mean ε, and the sunlight is AM1.5G. The sphere is far smaller than the wavelength, and a value for a range is a mean over photon energy.", "These are the figures of the magnetic order that is given, and can change much with that order. The plasma energy and colour can be far off if the moments are false.", "The lowest plasmon is taken as the first energy at which ε₁ rises through zero with an ε₂ under 2, or under 5 if that zero is sharp. The strongest peak of energy loss can lie far higher.", "The remaining notes are on the crystal's structure and ground state.", "r²SCAN puts the magnetic metals Cr, Fe and Co too low in energy beside many of their compounds, so one that has been made can seem unstable, most of all where that element is among its competing phases.", "r²SCAN can give a metal moments that are too large, or that the real one lacks, and can choose the wrong order."], "caution": "The crystal's structure or ground state is in some doubt; see the notes after the results.", "values": {"unscreened_plasma_energy_of_free_electrons_eV": 6.56, "least_unscreened_plasma_energy_over_polarisations_eV": 5.54, "polarisation_of_plasmon_and_onset": "across c", "lowest_plasmon_eV": 7.95, "interband_onset_eV": null, "reflectance_percent": {"450 nm": 64, "550 nm": 67, "633 nm": 72, "650 nm": 72}, "permittivity_at_633_nm": {"ε1": -16, "ε2": 21}, "interband_ε2": {"0.5 eV": 63, "0.75 eV": 43, "1 eV": 46, "1.25 eV": 39, "1.5 eV": 33, "2 eV": 19, "3 eV": 11, "5 eV": 5.0}, "plasmonic_quality_−ε1/ε2_at_633_nm": 0.77, "colour_CIELAB": {"L*": 86, "a*": 1, "b*": 3, "C*": 3}, "sunlight_absorbed_by_an_opaque_piece_percent": 27, "daylight_through_a_10_nm_film_percent": 21, "width_of_hyperbolic_range_eV": 0.0, "absorption_of_a_small_sphere_in_water_um2_per_um3": {"400 to 700 nm": 15, "700 to 1350 nm": 3.1}, "mean_interband_ε2_from_800_to_2500_nm": 43}, "structure": {"cell": {"a": 2.708, "c": 7.674}, "sites": [["Co", "1a", 0, 0, 0], ["Pd", "1b", 0, 0, 0.5], ["Pd", "2h", 0.5, 0.5, 0.2317]], "relaxed_in": "r²SCAN", "starting_structure": "a calculated one from the Alexandria database"}, "ground_state": {"method": "r²SCAN", "program": "dft", "energy_above_hull_meV_per_atom": 4, "magnetic_order": "ferromagnetic", "kind_of_order_is_decided_in_this_method": false}, "notes_on_the_results": {"notes": ["The free electrons' plasma energy is 6.56 eV (7.0 across c and 5.5 along c). The plasmon is given for light polarised across c, where the crystal conducts best. With the transitions between bands, the lowest plasmon lies at 7.95 eV, where that polarisation's ε₁ rises through zero and ε₂, with the free electrons' part, is 1.8. By axis, the lowest plasmons are: 7.95 eV across c and 7.91 eV along c.", "For light polarised across c, the ε₂ of the transitions between bands is already over 1 at 0.3 eV, the lowest energy that is looked at, so no onset is given. A clear window, in which it stays under 1 just above the plasmon, is looked for only where the plasmon lies under 5 eV.", "The absorption of a small sphere of it in water has no strong, clear peak between 0.5 and 5 eV, but rises to 104 μm² per μm³ by 5 eV. The sphere's plasmon needs ε₁ near −3.5 and a small ε₂.", "The remaining notes are on the crystal's structure and ground state.", "The magnetic order is undecided, since the lowest states are too close to rank with confidence."]}, "run_times": {"this_property": ["r²SCAN single point with independent-particle optics (4 atoms, 3,468 k-points, 39 empty bands, spin-polarised): 17 min on 4 vCPUs (AMD EPYC)."]}}